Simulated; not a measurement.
{"formula": "PtInSi", "space_group": "P4/nmm", "property": "optical response and colour of a metal", "method": {"name": "r²SCAN", "program": "dft", "known_error": "In our tests on 21 metals, its reflectance near 633 nm missed the measured one by 4 percentage points in the median, but by 19 to 28 in copper, TiN and AuAl₂, and in an earlier test by 38 in VN."}, "notes": ["The spectrum is that of independent particles, without local fields or spin–orbit coupling. The free electrons' damping isn't calculated, but taken as 0.1 eV. The transitions between bands are smeared by 0.1 eV, and their lifetimes, which would smooth peaks and dips, are left out.", "A reflectance is a flat surface's at normal incidence, and the colour is that of its mirror reflection in daylight. They and ε are means over polarisations. The film is free-standing and has that mean ε, and the sunlight is AM1.5G. The sphere is far smaller than the wavelength, and a value for a range is a mean over photon energy. The dip is the lowest clear local minimum from 390 to 750 nm, and its place is only rough.", "The lowest plasmon is taken as the first energy at which ε₁ rises through zero with an ε₂ under 2, or under 5 if that zero is sharp. The strongest peak of energy loss can lie far higher. Over 8 eV ε₁ often grazes zero, so the plasmon can be many eV wide, and another zero could have counted. Its energy hasn't been tested against measurement."], "structure": {"origin_choice": 2, "cell": {"a": 4.272, "c": 6.12}, "sites": [["Pt", "2c", 0.25, 0.25, 0.3029], ["In", "2a", 0.75, 0.25, 0], ["Si", "2b", 0.75, 0.25, 0.5]], "relaxed_in": "r²SCAN", "starting_structure": "a guess, made by putting other elements into another crystal's structure, and relaxing or resizing it with learned potentials"}, "values": {"unscreened_plasma_energy_of_free_electrons_eV": 6.41, "least_unscreened_plasma_energy_over_polarisations_eV": 5.25, "polarisation_of_plasmon_and_onset": "across c", "lowest_plasmon_eV": 16.05, "interband_onset_eV": null, "reflectance_percent": {"450 nm": 45, "550 nm": 44, "633 nm": 50, "650 nm": 54}, "permittivity_at_633_nm": {"ε1": -3.4, "ε2": 9.2}, "dip_in_reflectance": {"wavelength_nm": 550, "reflectance_percent": 44}, "interband_ε2": {"0.5 eV": 51, "0.75 eV": 30, "1 eV": 24, "1.25 eV": 18, "1.5 eV": 11, "2 eV": 8.9, "3 eV": 12, "5 eV": 6.4}, "plasmonic_quality_−ε1/ε2_at_633_nm": 0.37, "colour_CIELAB": {"L*": 73, "a*": 4, "b*": 0, "C*": 4}, "sunlight_absorbed_by_an_opaque_piece_percent": 35, "daylight_through_a_10_nm_film_percent": 38, "width_of_hyperbolic_range_eV": 0.0, "absorption_of_a_small_sphere_in_water_um2_per_um3": {"400 to 700 nm": 21, "700 to 1350 nm": 5.4}, "mean_interband_ε2_from_800_to_2500_nm": 24}, "ground_state": {"method": "r²SCAN", "program": "dft", "energy_above_hull_meV_per_atom": 0, "magnetic_order": "none"}, "notes_on_the_results": {"notes": ["The free electrons' plasma energy is 6.41 eV (6.9 across c and 5.3 along c). The plasmon is given for light polarised across c, where the crystal conducts best. That polarisation's ε₁ first rises through zero at 2.47 eV, but with an ε₂ of 12 that is too damped to count as a plasmon. The lowest zero that is sharp, or has little loss, is the plasmon at 16.05 eV.", "Up to 8 eV, the mean ε₂ of the transitions between bands has a local peak of 13 at 3.1 eV. For light polarised across c, the ε₂ of the transitions between bands is already over 1 at 0.3 eV, the lowest energy that is looked at, so no onset is given. A clear window, in which it stays under 1 just above the plasmon, is looked for only where the plasmon lies under 5 eV.", "At 633 nm, depending on the polarisation, it reflects 53% across c and 45% along c, a contrast of 7 points by the unrounded values.", "The absorption of a small sphere of it in water has no strong, clear peak between 0.5 and 5 eV, but rises to 70 μm² per μm³ by 5 eV. The sphere's plasmon needs ε₁ near −3.5 and a small ε₂.", "From 5.08 eV to 5.94 eV, ε₁ is negative for one polarisation and positive for another, and that is the widest of several such stretches. But to count as hyperbolic it has to be larger in size than ε₂ in both, and no such range is 0.05 eV wide. Within that stretch it comes nearest at 5.28 eV, where ε is 0.89 + 6.6i across c and −1.6 + 6.6i along c."]}, "run_times": {"this_property": ["r²SCAN single point with independent-particle optics (6 atoms, 490 k-points, 44 empty bands, k·p interpolation between the k-points): 9.3 min on 4 vCPUs (AMD EPYC)."]}}